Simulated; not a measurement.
{"material": "amorphous Zn₀.₆Al₀.₄O₀.₇₃N₀.₃₁ on 4H-SiC", "family": "amorphous insulators on GaN and silicon carbide", "design": {"channel": "4H-SiC", "host": "Zn", "guest": "Al", "share": 0.4, "nitrogen": 0.3}, "what": "one periodic stack of amorphous Zn₀.₆Al₀.₄O₀.₇₃N₀.₃₁ and 4H-SiC(0001), with two interfaces", "formula": "Al26Zn39C120H24N24O54Si120", "method": "Quenched from the melt with the learned potential PET-MAD, and partly relaxed in r²SCAN with the channel's inner planes held. The barriers use this stack's line-up, HSE06 edges for the channel, and dielectric-dependent PBE0 edges for the vibrating glass. The channel is two mirrored halves, whose backs are capped with hydrogen and face each other across a gap.", "check_against_measurements": {"summary": "Barriers for holes were compared with 18 photoemission values from three groups, mostly of simple oxides on GaN. A change of insulator within one group's values was 0.63 eV off, against 1.03 eV for predicting no change, but among the metal oxides alone it was hardly better than predicting no change. Barriers for electrons failed the same check (1.6 eV off, no better than no change), and oxynitrides, the interface's own dipole and the other properties are unchecked.", "properties": {"barrier for holes": {"bar": "missed, with an error in a change of 0.63 eV, where 0.5 was allowed and predicting no change gives 1.03", "least_change_taken_as_resolved": "0.65 eV"}}, "failed": {"barrier for electrons": "an error in a change of 1.63 eV, against a bar of 0.50 and 1.60 for predicting no change"}}, "known_limit": "Against 12 measured cases on GaN and SiC, ten of this method's conduction edges were within about 0.8 eV, as often high as low. MgO's was about 3 eV too low, and that of an oxide of Al and Ti 1.5 eV too high. So a change in the barrier for electrons between insulators was no better than predicting none.", "caveats": ["By our own rule, a cell is partly crystallised if its cations' strongest Bragg peak is over half a perfect crystal's. Glassy ones have 0.15 to 0.4 of it, and some lie between.", "The hybrid's gaps of these glasses can miss those of real films by about 2 eV either way. Silica's is 9.9 eV against a measured 8.9 (Afanas'ev and Stesmans, 2000), and MgO's barriers on GaN are 2.3 eV for holes and 0.1 for electrons, against a measured 1.2 and 2.8 (Supardan and colleagues, 2019)."], "quench_ps": 13.8, "partly_crystallised": false, "strongest_bragg_peak_of_the_cations": 0.153, "barriers_ev": {"electrons": -0.734, "holes": 1.208}, "r2scan_gap_at_one_k_point_ev": 1.906, "largest_force_left_ev_angstrom": 0.036, "structure_from_learned_potential": {"lattice_angstrom": [[9.228, 5.328, 0.0], [-9.228, 5.328, 0.0], [0.0, 0.0, 48.002]], "sites_fractional": [["Si", 0.9972, 0.5012, 0.5727], ["Si", 0.1649, 0.8321, 0.5708], ["Si", 0.998, 0.9972, 0.5701], ["Si", 0.1676, 0.3341, 0.5717], ["Si", 0.3316, 0.6641, 0.5718], ["Si", 0.3327, 0.1675, 0.5718], ["Si", 0.501, 0.5018, 0.5725], ["Si", 0.6668, 0.834, 0.5696], ["Si", 0.4991, 0.0024, 0.5703], ["Si", 0.6728, 0.3377, 0.5691], ["Si", 0.8344, 0.6665, 0.5695], ["Si", 0.8305, 0.1632, 0.5713], ["C", 0.1664, 0.6656, 0.5584], ["C", 0.3312, 0.0005, 0.5582], ["C", 0.1657, 0.1662, 0.5581], ["C", 0.335, 0.5002, 0.5584], ["C", 0.4984, 0.8328, 0.5582], ["C", 0.5007, 0.3348, 0.5587], ["C", 0.666, 0.666, 0.5578], ["C", 0.8326, 0.9992, 0.5574], ["C", 0.6669, 0.1669, 0.5574], ["C", 0.8368, 0.5033, 0.5567], ["C", 0.0002, 0.8327, 0.5572], ["C", 0.9985, 0.3333, 0.559], ["Si", 0.1665, 0.666, 0.5188], ["Si", 0.3327, 0.0001, 0.5186], ["Si", 0.1666, 0.1668, 0.5187], ["Si", 0.3337, 0.5, 0.5188], ["Si", 0.4992, 0.8329, 0.5186], ["Si", 0.4996, 0.3338, 0.5188], ["Si", 0.6659, 0.6659, 0.5183], ["Si", 0.8333, 0.0002, 0.5182], ["Si", 0.6669, 0.1667, 0.5183], ["Si", 0.8346, 0.5007, 0.518], ["Si", 0.0002, 0.8332, 0.5181], ["Si", 0.9998, 0.3336, 0.5191], ["C", 0.1667, 0.5, 0.5054], ["C", 0.3333, 0.8333, 0.5054], ["C", 0.1667, 1.0, 0.5054], ["C", 0.3333, 0.3333, 0.5054], ["C", 0.5, 0.6667, 0.5054], ["C", 0.5, 0.1667, 0.5054], ["C", 0.6667, 0.5, 0.5054], ["C", 0.8333, 0.8333, 0.5054], ["C", 0.6667, 1.0, 0.5054], ["C", 0.8333, 0.3333, 0.5054], ["C", 0.0, 0.6667, 0.5054], ["C", 0.0, 0.1667, 0.5054], ["Si", 0.1667, 0.5, 0.466], ["Si", 0.3333, 0.8333, 0.466], ["Si", 0.1667, 1.0, 0.466], ["Si", 0.3333, 0.3333, 0.466], ["Si", 0.5, 0.6667, 0.466], ["Si", 0.5, 0.1667, 0.466], ["Si", 0.6667, 0.5, 0.466], ["Si", 0.8333, 0.8333, 0.466], ["Si", 0.6667, 1.0, 0.466], ["Si", 0.8333, 0.3333, 0.466], ["Si", 0.0, 0.6667, 0.466], ["Si", 0.0, 0.1667, 0.466], ["C", 0.1667, 0.6667, 0.4529], ["C", 0.3333, 0.0, 0.4529], ["C", 0.1667, 0.1667, 0.4529], ["C", 0.3333, 0.5, 0.4529], ["C", 0.5, 0.8333, 0.4529], ["C", 0.5, 0.3333, 0.4529], ["C", 0.6667, 0.6667, 0.4529], ["C", 0.8333, 0.0, 0.4529], ["C", 0.6667, 0.1667, 0.4529], ["C", 0.8333, 0.5, 0.4529], ["C", 0.0, 0.8333, 0.4529], ["C", 0.0, 0.3333, 0.4529], ["Si", 0.1667, 0.6667, 0.4135], ["Si", 0.3333, 0.0, 0.4135], ["Si", 0.1667, 0.1667, 0.4135], ["Si", 0.3333, 0.5, 0.4135], ["Si", 0.5, 0.8333, 0.4135], ["Si", 0.5, 0.3333, 0.4135], ["Si", 0.6667, 0.6667, 0.4135], ["Si", 0.8333, 0.0, 0.4135], ["Si", 0.6667, 0.1667, 0.4135], ["Si", 0.8333, 0.5, 0.4135], ["Si", 0.0, 0.8333, 0.4135], ["Si", 0.0, 0.3333, 0.4135], ["C", 1.0, 0.5, 0.4005], ["C", 0.1667, 0.8333, 0.4005], ["C", 0.0, 0.0, 0.4005], ["C", 0.1667, 0.3333, 0.4005], ["C", 0.3333, 0.6667, 0.4005], ["C", 0.3333, 0.1667, 0.4005], ["C", 0.5, 0.5, 0.4005], ["C", 0.6667, 0.8333, 0.4005], ["C", 0.5, 1.0, 0.4005], ["C", 0.6667, 0.3333, 0.4005], ["C", 0.8333, 0.6667, 0.4005], ["C", 0.8333, 0.1667, 0.4005], ["Si", 1.0, 0.5, 0.3611], ["Si", 0.1667, 0.8333, 0.3611], ["Si", 0.0, 0.0, 0.3611], ["Si", 0.1667, 0.3333, 0.3611], ["Si", 0.3333, 0.6667, 0.3611], ["Si", 0.3333, 0.1667, 0.3611], ["Si", 0.5, 0.5, 0.3611], ["Si", 0.6667, 0.8333, 0.3611], ["Si", 0.5, 1.0, 0.3611], ["Si", 0.6667, 0.3333, 0.3611], ["Si", 0.8333, 0.6667, 0.3611], ["Si", 0.8333, 0.1667, 0.3611], ["C", 0.1667, 0.6667, 0.3479], ["C", 0.3333, 0.0, 0.3479], ["C", 0.1667, 0.1667, 0.3479], ["C", 0.3333, 0.5, 0.3479], ["C", 0.5, 0.8333, 0.3479], ["C", 0.5, 0.3333, 0.3479], ["C", 0.6667, 0.6667, 0.3479], ["C", 0.8333, 0.0, 0.3479], ["C", 0.6667, 0.1667, 0.3479], ["C", 0.8333, 0.5, 0.3479], ["C", 0.0, 0.8333, 0.3479], ["C", 0.0, 0.3333, 0.3479], ["H", 0.1667, 0.6667, 0.3257], ["H", 0.3333, 0.0, 0.3257], ["H", 0.1667, 0.1667, 0.3257], ["H", 0.3333, 0.5, 0.3257], ["H", 0.5, 0.8333, 0.3257], ["H", 0.5, 0.3333, 0.3257], ["H", 0.6667, 0.6667, 0.3257], ["H", 0.8333, 0.0, 0.3257], ["H", 0.6667, 0.1667, 0.3257], ["H", 0.8333, 0.5, 0.3257], ["H", 0.0, 0.8333, 0.3257], ["H", 0.0, 0.3333, 0.3257], ["Si", 0.0011, 0.5, 0.0006], ["Si", 0.1712, 0.8413, 0.9991], ["Si", 0.0042, 0.0057, 0.0009], ["Si", 0.1788, 0.3456, 0.9971], ["Si", 0.3391, 0.6725, 0.999], ["Si", 0.3354, 0.1695, 0.9998], ["Si", 0.505, 0.5052, 0.0007], ["Si", 0.6703, 0.835, 0.0008], ["Si", 0.5019, 0.006, 0.9994], ["Si", 0.6689, 0.3368, 0.0013], ["Si", 0.8376, 0.669, 0.0003], ["Si", 0.8402, 0.1725, 0.0002], ["C", 0.1696, 0.6706, 0.0115], ["C", 0.3363, 0.0046, 0.0134], ["C", 0.1707, 0.1733, 0.0123], ["C", 0.3399, 0.5075, 0.0129], ["C", 0.5037, 0.8381, 0.0126], ["C", 0.5018, 0.3363, 0.0126], ["C", 0.6714, 0.6695, 0.0133], ["C", 0.8366, 0.0034, 0.0131], ["C", 0.6708, 0.1709, 0.0132], ["C", 0.8358, 0.5027, 0.0137], ["C", 0.0028, 0.8373, 0.0131], ["C", 0.0075, 0.3376, 0.0127], ["Si", 0.1674, 0.6674, 0.0519], ["Si", 0.3337, 0.0006, 0.0524], ["Si", 0.1673, 0.1681, 0.052], ["Si", 0.3339, 0.5012, 0.0522], ["Si", 0.5003, 0.834, 0.0522], ["Si", 0.4999, 0.3334, 0.0525], ["Si", 0.6674, 0.6672, 0.0527], ["Si", 0.8339, 0.0008, 0.0526], ["Si", 0.6673, 0.1672, 0.0525], ["Si", 0.8338, 0.5003, 0.0528], ["Si", 0.0007, 0.8341, 0.0524], ["Si", 0.0017, 0.334, 0.0521], ["C", 0.1667, 0.5, 0.0655], ["C", 0.3333, 0.8333, 0.0655], ["C", 0.1667, 1.0, 0.0655], ["C", 0.3333, 0.3333, 0.0655], ["C", 0.5, 0.6667, 0.0655], ["C", 0.5, 0.1667, 0.0655], ["C", 0.6667, 0.5, 0.0655], ["C", 0.8333, 0.8333, 0.0655], ["C", 0.6667, 1.0, 0.0655], ["C", 0.8333, 0.3333, 0.0655], ["C", 0.0, 0.6667, 0.0655], ["C", 0.0, 0.1667, 0.0655], ["Si", 0.1667, 0.5, 0.1049], ["Si", 0.3333, 0.8333, 0.1049], ["Si", 0.1667, 1.0, 0.1049], ["Si", 0.3333, 0.3333, 0.1049], ["Si", 0.5, 0.6667, 0.1049], ["Si", 0.5, 0.1667, 0.1049], ["Si", 0.6667, 0.5, 0.1049], ["Si", 0.8333, 0.8333, 0.1049], ["Si", 0.6667, 1.0, 0.1049], ["Si", 0.8333, 0.3333, 0.1049], ["Si", 0.0, 0.6667, 0.1049], ["Si", 0.0, 0.1667, 0.1049], ["C", 0.1667, 0.6667, 0.118], ["C", 0.3333, 0.0, 0.118], ["C", 0.1667, 0.1667, 0.118], ["C", 0.3333, 0.5, 0.118], ["C", 0.5, 0.8333, 0.118], ["C", 0.5, 0.3333, 0.118], ["C", 0.6667, 0.6667, 0.118], ["C", 0.8333, 0.0, 0.118], ["C", 0.6667, 0.1667, 0.118], ["C", 0.8333, 0.5, 0.118], ["C", 0.0, 0.8333, 0.118], ["C", 0.0, 0.3333, 0.118], ["Si", 0.1667, 0.6667, 0.1574], ["Si", 0.3333, 0.0, 0.1574], ["Si", 0.1667, 0.1667, 0.1574], ["Si", 0.3333, 0.5, 0.1574], ["Si", 0.5, 0.8333, 0.1574], ["Si", 0.5, 0.3333, 0.1574], ["Si", 0.6667, 0.6667, 0.1574], ["Si", 0.8333, 0.0, 0.1574], ["Si", 0.6667, 0.1667, 0.1574], ["Si", 0.8333, 0.5, 0.1574], ["Si", 0.0, 0.8333, 0.1574], ["Si", 0.0, 0.3333, 0.1574], ["C", 1.0, 0.5, 0.1704], ["C", 0.1667, 0.8333, 0.1704], ["C", 0.0, 0.0, 0.1704], ["C", 0.1667, 0.3333, 0.1704], ["C", 0.3333, 0.6667, 0.1704], ["C", 0.3333, 0.1667, 0.1704], ["C", 0.5, 0.5, 0.1704], ["C", 0.6667, 0.8333, 0.1704], ["C", 0.5, 1.0, 0.1704], ["C", 0.6667, 0.3333, 0.1704], ["C", 0.8333, 0.6667, 0.1704], ["C", 0.8333, 0.1667, 0.1704], ["Si", 1.0, 0.5, 0.2098], ["Si", 0.1667, 0.8333, 0.2098], ["Si", 0.0, 0.0, 0.2098], ["Si", 0.1667, 0.3333, 0.2098], ["Si", 0.3333, 0.6667, 0.2098], ["Si", 0.3333, 0.1667, 0.2098], ["Si", 0.5, 0.5, 0.2098], ["Si", 0.6667, 0.8333, 0.2098], ["Si", 0.5, 1.0, 0.2098], ["Si", 0.6667, 0.3333, 0.2098], ["Si", 0.8333, 0.6667, 0.2098], ["Si", 0.8333, 0.1667, 0.2098], ["C", 0.1667, 0.6667, 0.223], ["C", 0.3333, 0.0, 0.223], ["C", 0.1667, 0.1667, 0.223], ["C", 0.3333, 0.5, 0.223], ["C", 0.5, 0.8333, 0.223], ["C", 0.5, 0.3333, 0.223], ["C", 0.6667, 0.6667, 0.223], ["C", 0.8333, 0.0, 0.223], ["C", 0.6667, 0.1667, 0.223], ["C", 0.8333, 0.5, 0.223], ["C", 0.0, 0.8333, 0.223], ["C", 0.0, 0.3333, 0.223], ["H", 0.1667, 0.6667, 0.2452], ["H", 0.3333, 0.0, 0.2452], ["H", 0.1667, 0.1667, 0.2452], ["H", 0.3333, 0.5, 0.2452], ["H", 0.5, 0.8333, 0.2452], ["H", 0.5, 0.3333, 0.2452], ["H", 0.6667, 0.6667, 0.2452], ["H", 0.8333, 0.0, 0.2452], ["H", 0.6667, 0.1667, 0.2452], ["H", 0.8333, 0.5, 0.2452], ["H", 0.0, 0.8333, 0.2452], ["H", 0.0, 0.3333, 0.2452], ["O", 0.9386, 0.3179, 0.8244], ["O", 0.6373, 0.1846, 0.8093], ["Zn", 0.814, 0.6774, 0.6804], ["N", 0.5943, 0.7698, 0.7585], ["O", 0.4138, 0.0098, 0.6819], ["O", 0.6683, 0.8276, 0.6045], ["Al", 0.1706, 0.6954, 0.8768], ["Al", 0.5437, 0.9463, 0.6844], ["Zn", 0.4171, 0.5842, 0.7598], ["O", 0.6787, 0.836, 0.9664], ["N", 0.6493, 0.3911, 0.7676], ["O", 0.3015, 0.4713, 0.6622], ["O", 0.0309, 0.8223, 0.7645], ["Al", 0.6759, 0.4364, 0.7284], ["Zn", 0.2194, 0.9536, 0.8393], ["O", 0.9756, 0.4863, 0.9661], ["Zn", 0.5456, 0.2266, 0.84], ["Al", 0.1697, 0.0159, 0.9499], ["O", 0.6727, 0.3411, 0.9661], ["Al", 0.4276, 0.6275, 0.875], ["N", 0.4629, 0.5815, 0.9119], ["N", 0.6672, 0.023, 0.868], ["Al", 0.355, 0.3836, 0.8238], ["O", 0.2192, 0.7342, 0.6563], ["N", 0.1714, 0.8547, 0.9634], ["Zn", 0.7584, 0.9101, 0.8566], ["N", 0.8416, 0.0154, 0.8114], ["O", 0.617, 0.7118, 0.8662], ["Zn", 0.9983, 0.3284, 0.6207], ["O", 0.169, 0.2419, 0.819], ["Zn", 0.7826, 0.198, 0.729], ["O", 0.7275, 0.5514, 0.9052], ["O", 0.1563, 0.0421, 0.9137], ["Zn", 0.2787, 0.6284, 0.6829], ["Zn", 0.7368, 0.1138, 0.8312], ["O", 0.3674, 0.0949, 0.7735], ["Al", 0.1621, 0.6715, 0.6221], ["N", 0.8021, 0.6405, 0.7202], ["Al", 0.2253, 0.8729, 0.6783], ["N", 0.843, 0.1796, 0.9642], ["Zn", 0.4895, 0.1454, 0.9394], ["N", 0.1771, 0.3396, 0.6077], ["Al", 0.994, 0.0236, 0.8974], ["O", 0.006, 0.1324, 0.6519], ["Al", 0.3678, 0.5309, 0.9471], ["O", 0.5169, 0.374, 0.8243], ["Zn", 0.8124, 0.0056, 0.6365], ["N", 0.203, 0.3684, 0.9618], ["O", 0.7752, 0.3629, 0.7112], ["Zn", 0.9949, 0.8343, 0.6282], ["Al", 0.9987, 0.7161, 0.7338], ["O", 0.12, 0.2109, 0.7037], ["N", 0.3234, 0.6572, 0.6089], ["N", 0.5082, 0.5155, 0.6104], ["O", 0.6967, 0.032, 0.7054], ["O", 0.9414, 0.5838, 0.8111], ["Zn", 0.0744, 0.315, 0.6736], ["O", 0.3582, 0.7497, 0.8707], ["Zn", 0.9702, 0.7493, 0.8968], ["Al", 0.8111, 0.4245, 0.6331], ["Al", 0.0259, 0.0602, 0.8254], ["O", 0.4979, 0.0007, 0.604], ["Al", 0.562, 0.1815, 0.7772], ["O", 0.7795, 0.7739, 0.6506], ["N", 0.618, 0.2989, 0.6515], ["N", 0.3986, 0.0528, 0.8572], ["Al", 0.9518, 0.751, 0.7998], ["O", 0.8808, 0.5621, 0.661], ["Zn", 0.3971, 0.3817, 0.8915], ["Zn", 0.791, 0.1535, 0.895], ["Zn", 0.3312, 0.8375, 0.9438], ["O", 0.8389, 0.6657, 0.9659], ["Al", 0.9, 0.4383, 0.6833], ["Al", 0.1721, 0.0024, 0.7764], ["Zn", 0.3708, 0.219, 0.7427], ["Zn", 0.5733, 0.9096, 0.7374], ["O", 0.8249, 0.1529, 0.6055], ["N", 0.485, 0.3417, 0.7133], ["Al", 0.3309, 0.4957, 0.6247], ["O", 0.129, 0.8064, 0.7091], ["O", 0.5068, 0.5119, 0.9661], ["Zn", 0.0205, 0.6728, 0.9483], ["Zn", 0.5124, 0.2281, 0.6848], ["Al", 0.8222, 0.3296, 0.9512], ["Zn", 0.9814, 0.4678, 0.9036], ["Zn", 0.854, 0.4697, 0.7767], ["Zn", 0.7199, 0.8503, 0.7899], ["Al", 0.4731, 0.9497, 0.8756], ["O", 0.4424, 0.7776, 0.7008], ["N", 0.5006, 0.0062, 0.9638], ["O", 0.0021, 0.5673, 0.7496], ["O", 0.8282, 0.671, 0.6042], ["Zn", 0.8349, 0.8279, 0.9475], ["O", 0.9804, 0.0226, 0.8609], ["Zn", 0.4861, 0.831, 0.6229], ["N", 0.2677, 0.4512, 0.7363], ["O", 0.0604, 0.514, 0.8626], ["O", 0.7594, 0.6781, 0.7972], ["N", 0.088, 0.9396, 0.8113], ["Zn", 0.1242, 0.5075, 0.7355], ["Zn", 0.1214, 0.3709, 0.8472], ["O", 0.3489, 0.6731, 0.9641], ["Al", 0.6051, 0.495, 0.7956], ["O", 0.9931, 0.9866, 0.6042], ["Zn", 0.7059, 0.7221, 0.7372], ["Zn", 0.6697, 0.0025, 0.9539], ["N", 0.0951, 0.6661, 0.9122], ["Zn", 0.6025, 0.1322, 0.6339], ["O", 0.3323, 0.1745, 0.6061], ["N", 0.992, 0.5081, 0.6091], ["Zn", 0.507, 0.3353, 0.6247], ["O", 0.0115, 0.0081, 0.9655], ["O", 0.7486, 0.3873, 0.8583], ["Zn", 0.3365, 0.0903, 0.8928], ["O", 0.1514, 0.8169, 0.6052], ["Zn", 0.9174, 0.1957, 0.7897], ["O", 0.6159, 0.961, 0.6503], ["Zn", 0.3582, 0.4186, 0.7022], ["Al", 0.684, 0.6828, 0.6204], ["O", 0.8874, 0.3247, 0.6547], ["O", 0.3288, 0.1607, 0.9651], ["Al", 0.6682, 0.6798, 0.8998], ["O", 0.9722, 0.1685, 0.908], ["N", 0.8513, 0.839, 0.9076], ["O", 0.4378, 0.5, 0.794], ["O", 0.0742, 0.4787, 0.6947], ["O", 0.9631, 0.253, 0.7519], ["Zn", 0.0754, 0.0522, 0.6812], ["Al", 0.9107, 0.4583, 0.8384], ["Al", 0.122, 0.2557, 0.7393], ["N", 0.7963, 0.3175, 0.9137], ["N", 0.324, 0.4458, 0.8586], ["N", 0.497, 0.2837, 0.9085], ["O", 0.4131, 0.9585, 0.9099], ["Al", 0.6874, 0.3772, 0.8929], ["O", 0.0923, 0.7902, 0.8629], ["O", 0.6916, 0.3538, 0.6025], ["Zn", 0.1521, 0.1567, 0.6227], ["Zn", 0.0298, 0.2291, 0.9455], ["Zn", 0.5927, 0.4423, 0.9395], ["O", 0.1644, 0.1367, 0.7561], ["O", 0.12, 0.9351, 0.6601], ["O", 0.6185, 0.0959, 0.7541]]}, "structure_after_r2scan": {"lattice_angstrom": [[9.228, 5.328, 0.0], [-9.228, 5.328, 0.0], [0.0, 0.0, 48.002]], "sites_fractional": [["Si", 0.994, 0.4986, 0.5726], ["Si", 0.1632, 0.8302, 0.5708], ["Si", 0.996, 0.9948, 0.57], ["Si", 0.1649, 0.3317, 0.5716], ["Si", 0.3293, 0.662, 0.5718], ["Si", 0.3304, 0.165, 0.5718], ["Si", 0.4982, 0.4992, 0.5724], ["Si", 0.6654, 0.8326, 0.5697], ["Si", 0.4972, 0.0005, 0.5704], ["Si", 0.6697, 0.3349, 0.5693], ["Si", 0.832, 0.6647, 0.5696], ["Si", 0.8283, 0.161, 0.571], ["C", 0.1643, 0.6637, 0.5584], ["C", 0.3295, 0.9985, 0.5582], ["C", 0.1637, 0.1643, 0.5581], ["C", 0.3326, 0.4983, 0.5583], ["C", 0.4969, 0.8311, 0.5583], ["C", 0.4986, 0.3326, 0.5587], ["C", 0.664, 0.6645, 0.5578], ["C", 0.831, 0.9973, 0.5573], ["C", 0.6648, 0.1652, 0.5574], ["C", 0.8336, 0.5011, 0.5568], ["C", 0.9984, 0.8307, 0.5573], ["C", 0.9965, 0.3315, 0.5588], ["Si", 0.1661, 0.6657, 0.5188], ["Si", 0.3323, 0.9998, 0.5187], ["Si", 0.1662, 0.1663, 0.5187], ["Si", 0.3334, 0.4997, 0.5188], ["Si", 0.499, 0.8325, 0.5186], ["Si", 0.4993, 0.3334, 0.5189], ["Si", 0.6657, 0.6656, 0.5184], ["Si", 0.833, 0.9998, 0.5182], ["Si", 0.6665, 0.1664, 0.5183], ["Si", 0.8342, 0.5005, 0.5181], ["Si", 1.0, 0.8328, 0.5182], ["Si", 0.9994, 0.3332, 0.5191], ["C", 0.1667, 0.5, 0.5054], ["C", 0.3333, 0.8333, 0.5054], ["C", 0.1667, 1.0, 0.5054], ["C", 0.3333, 0.3333, 0.5054], ["C", 0.5, 0.6667, 0.5054], ["C", 0.5, 0.1667, 0.5054], ["C", 0.6667, 0.5, 0.5054], ["C", 0.8333, 0.8333, 0.5054], ["C", 0.6667, 1.0, 0.5054], ["C", 0.8333, 0.3333, 0.5054], ["C", 0.0, 0.6667, 0.5054], ["C", 0.0, 0.1667, 0.5054], ["Si", 0.1667, 0.5, 0.466], ["Si", 0.3333, 0.8333, 0.466], ["Si", 0.1667, 1.0, 0.466], ["Si", 0.3333, 0.3333, 0.466], ["Si", 0.5, 0.6667, 0.466], ["Si", 0.5, 0.1667, 0.466], ["Si", 0.6667, 0.5, 0.466], ["Si", 0.8333, 0.8333, 0.466], ["Si", 0.6667, 1.0, 0.466], ["Si", 0.8333, 0.3333, 0.466], ["Si", 0.0, 0.6667, 0.466], ["Si", 0.0, 0.1667, 0.466], ["C", 0.1667, 0.6667, 0.4529], ["C", 0.3333, 0.0, 0.4529], ["C", 0.1667, 0.1667, 0.4529], ["C", 0.3333, 0.5, 0.4529], ["C", 0.5, 0.8333, 0.4529], ["C", 0.5, 0.3333, 0.4529], ["C", 0.6667, 0.6667, 0.4529], ["C", 0.8333, 0.0, 0.4529], ["C", 0.6667, 0.1667, 0.4529], ["C", 0.8333, 0.5, 0.4529], ["C", 0.0, 0.8333, 0.4529], ["C", 0.0, 0.3333, 0.4529], ["Si", 0.1667, 0.6667, 0.4135], ["Si", 0.3333, 0.0, 0.4135], ["Si", 0.1667, 0.1667, 0.4135], ["Si", 0.3333, 0.5, 0.4135], ["Si", 0.5, 0.8333, 0.4135], ["Si", 0.5, 0.3333, 0.4135], ["Si", 0.6667, 0.6667, 0.4135], ["Si", 0.8333, 0.0, 0.4135], ["Si", 0.6667, 0.1667, 0.4135], ["Si", 0.8333, 0.5, 0.4135], ["Si", 0.0, 0.8333, 0.4135], ["Si", 0.0, 0.3333, 0.4135], ["C", 1.0, 0.5, 0.4005], ["C", 0.1667, 0.8333, 0.4005], ["C", 0.0, 0.0, 0.4005], ["C", 0.1667, 0.3333, 0.4005], ["C", 0.3333, 0.6667, 0.4005], ["C", 0.3333, 0.1667, 0.4005], ["C", 0.5, 0.5, 0.4005], ["C", 0.6667, 0.8333, 0.4005], ["C", 0.5, 1.0, 0.4005], ["C", 0.6667, 0.3333, 0.4005], ["C", 0.8333, 0.6667, 0.4005], ["C", 0.8333, 0.1667, 0.4005], ["Si", 1.0, 0.5, 0.3611], ["Si", 0.1667, 0.8333, 0.3611], ["Si", 0.0, 0.0, 0.3611], ["Si", 0.1667, 0.3333, 0.3611], ["Si", 0.3333, 0.6667, 0.3611], ["Si", 0.3333, 0.1667, 0.3611], ["Si", 0.5, 0.5, 0.3611], ["Si", 0.6667, 0.8333, 0.3611], ["Si", 0.5, 1.0, 0.3611], ["Si", 0.6667, 0.3333, 0.3611], ["Si", 0.8333, 0.6667, 0.3611], ["Si", 0.8333, 0.1667, 0.3611], ["C", 0.1667, 0.6667, 0.3479], ["C", 0.3333, 0.0, 0.3479], ["C", 0.1667, 0.1667, 0.3479], ["C", 0.3333, 0.5, 0.3479], ["C", 0.5, 0.8333, 0.3479], ["C", 0.5, 0.3333, 0.3479], ["C", 0.6667, 0.6667, 0.3479], ["C", 0.8333, 0.0, 0.3479], ["C", 0.6667, 0.1667, 0.3479], ["C", 0.8333, 0.5, 0.3479], ["C", 0.0, 0.8333, 0.3479], ["C", 0.0, 0.3333, 0.3479], ["H", 0.1667, 0.6667, 0.3257], ["H", 0.3333, 0.0, 0.3257], ["H", 0.1667, 0.1667, 0.3257], ["H", 0.3333, 0.5, 0.3257], ["H", 0.5, 0.8333, 0.3257], ["H", 0.5, 0.3333, 0.3257], ["H", 0.6667, 0.6667, 0.3257], ["H", 0.8333, 0.0, 0.3257], ["H", 0.6667, 0.1667, 0.3257], ["H", 0.8333, 0.5, 0.3257], ["H", 0.0, 0.8333, 0.3257], ["H", 0.0, 0.3333, 0.3257], ["Si", 0.9984, 0.497, 0.0006], ["Si", 0.1688, 0.8377, 0.9992], ["Si", 0.0017, 0.0023, 0.001], ["Si", 0.1757, 0.3416, 0.9971], ["Si", 0.3372, 0.6692, 0.9992], ["Si", 0.3329, 0.166, 0.9998], ["Si", 0.503, 0.5025, 0.0007], ["Si", 0.6682, 0.8324, 0.0007], ["Si", 0.5007, 0.0033, 0.9995], ["Si", 0.6667, 0.3343, 0.0014], ["Si", 0.8353, 0.666, 0.0004], ["Si", 0.8381, 0.1695, 0.0004], ["C", 0.1677, 0.6676, 0.0115], ["C", 0.3346, 0.0019, 0.0134], ["C", 0.1686, 0.1703, 0.0124], ["C", 0.3378, 0.5043, 0.0129], ["C", 0.5018, 0.8354, 0.0127], ["C", 0.4996, 0.3336, 0.0126], ["C", 0.6694, 0.667, 0.0133], ["C", 0.8347, 0.0007, 0.0132], ["C", 0.6691, 0.1688, 0.0133], ["C", 0.8339, 0.5002, 0.0138], ["C", 0.0009, 0.8345, 0.0132], ["C", 0.0056, 0.3353, 0.0129], ["Si", 0.167, 0.6668, 0.0518], ["Si", 0.3334, 0.0002, 0.0523], ["Si", 0.1669, 0.1676, 0.052], ["Si", 0.3336, 0.5006, 0.0522], ["Si", 0.5, 0.8335, 0.0522], ["Si", 0.4994, 0.3329, 0.0524], ["Si", 0.6671, 0.6668, 0.0526], ["Si", 0.8336, 0.0002, 0.0525], ["Si", 0.667, 0.1669, 0.0524], ["Si", 0.8334, 0.4999, 0.0528], ["Si", 0.0002, 0.8335, 0.0524], ["Si", 0.0014, 0.3335, 0.0521], ["C", 0.1667, 0.5, 0.0655], ["C", 0.3333, 0.8333, 0.0655], ["C", 0.1667, 1.0, 0.0655], ["C", 0.3333, 0.3333, 0.0655], ["C", 0.5, 0.6667, 0.0655], ["C", 0.5, 0.1667, 0.0655], ["C", 0.6667, 0.5, 0.0655], ["C", 0.8333, 0.8333, 0.0655], ["C", 0.6667, 1.0, 0.0655], ["C", 0.8333, 0.3333, 0.0655], ["C", 0.0, 0.6667, 0.0655], ["C", 0.0, 0.1667, 0.0655], ["Si", 0.1667, 0.5, 0.1049], ["Si", 0.3333, 0.8333, 0.1049], ["Si", 0.1667, 1.0, 0.1049], ["Si", 0.3333, 0.3333, 0.1049], ["Si", 0.5, 0.6667, 0.1049], ["Si", 0.5, 0.1667, 0.1049], ["Si", 0.6667, 0.5, 0.1049], ["Si", 0.8333, 0.8333, 0.1049], ["Si", 0.6667, 1.0, 0.1049], ["Si", 0.8333, 0.3333, 0.1049], ["Si", 0.0, 0.6667, 0.1049], ["Si", 0.0, 0.1667, 0.1049], ["C", 0.1667, 0.6667, 0.118], ["C", 0.3333, 0.0, 0.118], ["C", 0.1667, 0.1667, 0.118], ["C", 0.3333, 0.5, 0.118], ["C", 0.5, 0.8333, 0.118], ["C", 0.5, 0.3333, 0.118], ["C", 0.6667, 0.6667, 0.118], ["C", 0.8333, 0.0, 0.118], ["C", 0.6667, 0.1667, 0.118], ["C", 0.8333, 0.5, 0.118], ["C", 0.0, 0.8333, 0.118], ["C", 0.0, 0.3333, 0.118], ["Si", 0.1667, 0.6667, 0.1574], ["Si", 0.3333, 0.0, 0.1574], ["Si", 0.1667, 0.1667, 0.1574], ["Si", 0.3333, 0.5, 0.1574], ["Si", 0.5, 0.8333, 0.1574], ["Si", 0.5, 0.3333, 0.1574], ["Si", 0.6667, 0.6667, 0.1574], ["Si", 0.8333, 0.0, 0.1574], ["Si", 0.6667, 0.1667, 0.1574], ["Si", 0.8333, 0.5, 0.1574], ["Si", 0.0, 0.8333, 0.1574], ["Si", 0.0, 0.3333, 0.1574], ["C", 1.0, 0.5, 0.1704], ["C", 0.1667, 0.8333, 0.1704], ["C", 0.0, 0.0, 0.1704], ["C", 0.1667, 0.3333, 0.1704], ["C", 0.3333, 0.6667, 0.1704], ["C", 0.3333, 0.1667, 0.1704], ["C", 0.5, 0.5, 0.1704], ["C", 0.6667, 0.8333, 0.1704], ["C", 0.5, 1.0, 0.1704], ["C", 0.6667, 0.3333, 0.1704], ["C", 0.8333, 0.6667, 0.1704], ["C", 0.8333, 0.1667, 0.1704], ["Si", 1.0, 0.5, 0.2098], ["Si", 0.1667, 0.8333, 0.2098], ["Si", 0.0, 0.0, 0.2098], ["Si", 0.1667, 0.3333, 0.2098], ["Si", 0.3333, 0.6667, 0.2098], ["Si", 0.3333, 0.1667, 0.2098], ["Si", 0.5, 0.5, 0.2098], ["Si", 0.6667, 0.8333, 0.2098], ["Si", 0.5, 1.0, 0.2098], ["Si", 0.6667, 0.3333, 0.2098], ["Si", 0.8333, 0.6667, 0.2098], ["Si", 0.8333, 0.1667, 0.2098], ["C", 0.1667, 0.6667, 0.223], ["C", 0.3333, 0.0, 0.223], ["C", 0.1667, 0.1667, 0.223], ["C", 0.3333, 0.5, 0.223], ["C", 0.5, 0.8333, 0.223], ["C", 0.5, 0.3333, 0.223], ["C", 0.6667, 0.6667, 0.223], ["C", 0.8333, 0.0, 0.223], ["C", 0.6667, 0.1667, 0.223], ["C", 0.8333, 0.5, 0.223], ["C", 0.0, 0.8333, 0.223], ["C", 0.0, 0.3333, 0.223], ["H", 0.1667, 0.6667, 0.2452], ["H", 0.3333, 0.0, 0.2452], ["H", 0.1667, 0.1667, 0.2452], ["H", 0.3333, 0.5, 0.2452], ["H", 0.5, 0.8333, 0.2452], ["H", 0.5, 0.3333, 0.2452], ["H", 0.6667, 0.6667, 0.2452], ["H", 0.8333, 0.0, 0.2452], ["H", 0.6667, 0.1667, 0.2452], ["H", 0.8333, 0.5, 0.2452], ["H", 0.0, 0.8333, 0.2452], ["H", 0.0, 0.3333, 0.2452], ["O", 0.9259, 0.3001, 0.8241], ["O", 0.6227, 0.162, 0.8089], ["Zn", 0.8, 0.664, 0.6808], ["N", 0.5795, 0.7517, 0.7591], ["O", 0.4035, 0.9959, 0.682], ["O", 0.666, 0.8251, 0.6047], ["Al", 0.1562, 0.6788, 0.8762], ["Al", 0.5338, 0.9324, 0.6844], ["Zn", 0.4028, 0.5644, 0.76], ["O", 0.6752, 0.8324, 0.9663], ["N", 0.635, 0.372, 0.7678], ["O", 0.2924, 0.4603, 0.6623], ["O", 0.0176, 0.8034, 0.7648], ["Al", 0.6614, 0.4186, 0.7286], ["Zn", 0.2042, 0.9367, 0.8396], ["O", 0.9708, 0.4808, 0.9662], ["Zn", 0.5335, 0.2064, 0.8399], ["Al", 0.1648, 0.0097, 0.95], ["O", 0.669, 0.3363, 0.9662], ["Al", 0.4152, 0.6122, 0.875], ["N", 0.4533, 0.5694, 0.9119], ["N", 0.6546, 0.0054, 0.8686], ["Al", 0.3425, 0.3654, 0.8244], ["O", 0.2075, 0.722, 0.6565], ["N", 0.1676, 0.8491, 0.9633], ["Zn", 0.7479, 0.8937, 0.8575], ["N", 0.8279, 0.9985, 0.8115], ["O", 0.6047, 0.6946, 0.866], ["Zn", 0.9944, 0.3247, 0.6208], ["O", 0.1562, 0.2243, 0.8196], ["Zn", 0.7682, 0.1817, 0.7288], ["O", 0.7169, 0.5379, 0.9047], ["O", 0.1471, 0.0312, 0.9137], ["Zn", 0.2648, 0.6146, 0.6832], ["Zn", 0.7223, 0.0935, 0.8316], ["O", 0.3521, 0.0764, 0.7736], ["Al", 0.1571, 0.6659, 0.6219], ["N", 0.7886, 0.6234, 0.7205], ["Al", 0.2141, 0.8604, 0.6785], ["N", 0.841, 0.1757, 0.9644], ["Zn", 0.4835, 0.1365, 0.9394], ["N", 0.1727, 0.3365, 0.6076], ["Al", 0.984, 0.0103, 0.8975], ["O", 0.9979, 0.1237, 0.6516], ["Al", 0.3621, 0.5238, 0.9474], ["O", 0.5031, 0.3535, 0.8244], ["Zn", 0.8047, 0.0038, 0.6354], ["N", 0.1989, 0.3627, 0.9618], ["O", 0.7623, 0.3471, 0.711], ["Zn", 0.991, 0.8282, 0.6276], ["Al", 0.9859, 0.7002, 0.7338], ["O", 0.1043, 0.1936, 0.7037], ["N", 0.3188, 0.6525, 0.6089], ["N", 0.5037, 0.5125, 0.6103], ["O", 0.6867, 0.0142, 0.7055], ["O", 0.9291, 0.565, 0.8108], ["Zn", 0.0626, 0.3016, 0.6739], ["O", 0.3445, 0.7334, 0.8706], ["Zn", 0.9527, 0.7291, 0.8964], ["Al", 0.8058, 0.4182, 0.6329], ["Al", 0.0119, 0.0429, 0.8256], ["O", 0.4941, 0.9962, 0.6041], ["Al", 0.5469, 0.1626, 0.777], ["O", 0.7674, 0.7624, 0.6514], ["N", 0.6098, 0.2938, 0.652], ["N", 0.3844, 0.0342, 0.8573], ["Al", 0.938, 0.732, 0.8], ["O", 0.8717, 0.5521, 0.6614], ["Zn", 0.3852, 0.367, 0.8921], ["Zn", 0.7788, 0.1396, 0.8955], ["Zn", 0.3305, 0.8332, 0.945], ["O", 0.8356, 0.6601, 0.966], ["Al", 0.8877, 0.4253, 0.6833], ["Al", 0.1569, 0.9837, 0.7765], ["Zn", 0.3547, 0.201, 0.7429], ["Zn", 0.5613, 0.8923, 0.7375], ["O", 0.8233, 0.1504, 0.6051], ["N", 0.4703, 0.3258, 0.7139], ["Al", 0.3261, 0.4908, 0.6248], ["O", 0.1166, 0.7926, 0.7092], ["O", 0.5032, 0.5074, 0.9661], ["Zn", 0.0182, 0.6672, 0.948], ["Zn", 0.4997, 0.2168, 0.6847], ["Al", 0.8177, 0.3238, 0.9515], ["Zn", 0.972, 0.4513, 0.9035], ["Zn", 0.8403, 0.4511, 0.7766], ["Zn", 0.7066, 0.8313, 0.7903], ["Al", 0.4599, 0.9325, 0.876], ["O", 0.4322, 0.7626, 0.7005], ["N", 0.4996, 0.0029, 0.9639], ["O", 0.9875, 0.55, 0.7494], ["O", 0.8245, 0.6687, 0.6042], ["Zn", 0.8302, 0.8208, 0.9477], ["O", 0.969, 0.0076, 0.8612], ["Zn", 0.4816, 0.8262, 0.6226], ["N", 0.2521, 0.4317, 0.7366], ["O", 0.0484, 0.4958, 0.8623], ["O", 0.7456, 0.6584, 0.7975], ["N", 0.0724, 0.9215, 0.8114], ["Zn", 0.1089, 0.4881, 0.736], ["Zn", 0.1087, 0.353, 0.8471], ["O", 0.3462, 0.668, 0.9643], ["Al", 0.5911, 0.4757, 0.7959], ["O", 0.9901, 0.9824, 0.6042], ["Zn", 0.6925, 0.7052, 0.7377], ["Zn", 0.6686, 0.9999, 0.9534], ["N", 0.0812, 0.6503, 0.9115], ["Zn", 0.5864, 0.1238, 0.6348], ["O", 0.3285, 0.1713, 0.6061], ["N", 0.9873, 0.5037, 0.6091], ["Zn", 0.5037, 0.3348, 0.6249], ["O", 0.0077, 0.0026, 0.9657], ["O", 0.7359, 0.3688, 0.8581], ["Zn", 0.3269, 0.0774, 0.8929], ["O", 0.1495, 0.813, 0.6053], ["Zn", 0.9013, 0.1783, 0.7898], ["O", 0.6085, 0.9549, 0.6503], ["Zn", 0.3442, 0.4028, 0.7023], ["Al", 0.6793, 0.6786, 0.6205], ["O", 0.8775, 0.3151, 0.6542], ["O", 0.3236, 0.1545, 0.9651], ["Al", 0.6569, 0.6656, 0.8997], ["O", 0.9616, 0.1547, 0.9081], ["N", 0.8394, 0.8257, 0.9076], ["O", 0.4247, 0.4832, 0.7947], ["O", 0.0616, 0.4635, 0.6949], ["O", 0.9478, 0.2352, 0.752], ["Zn", 0.0604, 0.0375, 0.6808], ["Al", 0.8984, 0.4401, 0.8383], ["Al", 0.1061, 0.2363, 0.7394], ["N", 0.7852, 0.3047, 0.914], ["N", 0.3116, 0.4289, 0.8591], ["N", 0.4878, 0.2717, 0.9088], ["O", 0.4037, 0.9456, 0.9102], ["Al", 0.6767, 0.3633, 0.8928], ["O", 0.073, 0.7683, 0.8619], ["O", 0.6862, 0.3494, 0.6028], ["Zn", 0.1474, 0.1537, 0.6224], ["Zn", 0.0257, 0.2229, 0.9453], ["Zn", 0.5846, 0.4311, 0.9399], ["O", 0.1477, 0.1159, 0.7558], ["O", 0.11, 0.9234, 0.6602], ["O", 0.6018, 0.0785, 0.7533]]}, "definitions": "The barrier for holes is the channel's valence edge less the insulator's, and that for electrons is the insulator's conduction edge less the channel's. By our own rule, the glass's valence edge passes over one filled level for every 20 anions, which in oxides usually puts it 0.2 to 0.7 eV under the highest, and with nitrogen can put it further. Its conduction edge passes over up to as many empty levels that are spread over fewer than ten atoms.", "run_times": ["r²SCAN and HSE06 on the channel's crystal (8 atoms): 8 s on 16 vCPUs (Intel Xeon).", "melt, quench and vibrations of the glass with PET-MAD, 6 runs (143 atoms): 1,953 to 4,898 s each on 4 vCPUs (AMD EPYC, Intel Xeon).", "r²SCAN relaxation of the glass in the DFT code, 6 runs (143 atoms): 219 to 388 s each on 16 vCPUs (AMD EPYC, Intel Xeon).", "levels of the glass in the DFT code, once with HSE06 and twice with dielectric-dependent PBE0, 6 runs (143 atoms): 472 to 660 s each on 16 vCPUs (AMD EPYC).", "melt and quench of the insulator on the channel with PET-MAD, 10 runs (311 atoms): 677 to 2,107 s each on 16 vCPUs (AMD EPYC, Intel Xeon).", "r²SCAN relaxation of the stack in the DFT code, 10 runs (407 atoms): 187 to 512 s each on 16 vCPUs (AMD EPYC)."]}